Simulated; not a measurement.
{"formula": "Sr5In2As6", "space_group": "Pbam", "property": "orbital make-up of the electronic states", "method": {"name": "r²SCAN+rVV10, with Löwdin's projections of the states", "program": "our DFT code", "known_error": "In our tests on 61 crystals, our DFT code and VASP agreed within 0.05 eV on a centre and 1 point on a share nine times in ten, but another choice of orbitals often changes a share by 10 to 60% of itself, and typically moves a centre by 0.1 eV, or by 0.3 for an early metal's d and 0.7 for a metal's p."}, "notes": ["Our DFT code projects the states on free atoms' orbitals, made orthogonal by Löwdin's method, and our own script averages over energy, so counts and shares are approximate.", "A shell's centre is the mean energy of the middle 80% of its filled states, over all its element's atoms, and its marks are the means around their 10% and 90% points. Its count includes its share of the bonds, so a formally empty shell has one too.", "Energies are from the valence-band top, and states are counted down to −17 eV. A shell may have gaps between its marks, so its centre is a mean and needn't be a level. Weight in a distant band can pull a mark far out, and the centre too.", "The shares of the highest filled and the lowest empty state are means over any states that are degenerate with them. Those within 0.3 eV can differ, since a flatter band nearby can outweigh that state.", "The rest of the states lies in shells that aren't named, such as most elements' outer s, or in no orbital, as between the atoms. Most metals' empty p shells aren't projected on, so their neighbours' counts and shares take in part of that weight.", "The empty d shell of Sr is projected on for the shares, and not for the counts.", "The d shell of Sr is wide enough to take in part of the neighbours' states, so its weight in the filled states can be too high.", "These states are calculated without spin–orbit coupling, which would split In 5p."], "caution": "The crystal's structure or ground state is in some doubt; see the notes after the results.", "values": {"filled_shells": {"In 5s": {"electrons_per_atom": 1.1, "centre_eV": -6.27, "lower_mark_eV": -10.8, "upper_mark_eV": -4.3}, "In 5p": {"electrons_per_atom": 1.9, "centre_eV": null, "lower_mark_eV": null, "upper_mark_eV": -1.7}, "As 4s": {"electrons_per_atom": 1.7, "centre_eV": -10.23, "lower_mark_eV": -11.8, "upper_mark_eV": -7.3}, "As 4p": {"electrons_per_atom": 4.3, "centre_eV": -2.03, "lower_mark_eV": -4.2, "upper_mark_eV": -0.9}}, "shares_within_0.3_eV_of_the_valence_band_top_percent": {"As 4p": 83, "Sr 4d": 14, "the rest": 2}, "shares_within_0.3_eV_of_the_conduction_band_bottom_percent": {"As 4p": 35, "Sr 4d": 31, "In 5s": 11, "As 4s": 10, "In 5p": 7, "the rest": 6}, "shares_of_the_highest_filled_state_percent": {"As 4p": 89, "Sr 4d": 8, "the rest": 2}, "shares_of_the_lowest_empty_state_percent": {"Sr 4d": 33, "As 4p": 28, "As 4s": 12, "In 5s": 12, "In 5p": 7, "the rest": 7}}, "structure": {"cell": {"a": 12.029, "b": 13.931, "c": 4.386}, "sites": [["Sr", "2a", 0, 0, 0], ["Sr", "4g", 0.0862, 0.2532, 0], ["Sr", "4g", 0.1758, 0.5145, 0], ["In", "4h", 0.1714, 0.7147, 0.5], ["As", "4g", 0.1623, 0.8224, 0], ["As", "4h", 0.0192, 0.4115, 0.5], ["As", "4h", 0.154, 0.0991, 0.5]], "relaxed_in": "r²SCAN+rVV10", "starting_structure": "a calculated one from the Alexandria database"}, "ground_state": {"method": "r²SCAN+rVV10", "program": "our DFT code", "energy_above_hull_meV_per_atom": 0, "magnetic_order": "none"}, "notes_on_the_results": {"notes": ["Part of In 5p lies far down, among the s bands, which pull its lower mark down to −10.3 eV, and can pull its centre too, which comes out at −4.23 eV, so neither is given as a value.", "The remaining notes are on the crystal's structure and ground state.", "In r²SCAN+rVV10, a gap as narrow as this crystal's is often half the real one, or less."]}, "run_times": {"this_property": ["Our DFT code, r²SCAN+rVV10 single point with density of states, 2 runs (26 atoms, 63 k-points, 260-point k-mesh for the density of states): 90 to 94 s each on 16 vCPUs (AMD EPYC).", "Of these, the runs added for the analysis of the shells (methods run: r²SCAN+rVV10) used 24 vCPU-minutes.", "Of these, the runs added for the analysis of the band edges (methods run: r²SCAN+rVV10) used 25 vCPU-minutes.", "A calculation may also rest on runs that weren't added for it."]}}